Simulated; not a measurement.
{"formula": "GaPSeS3", "space_group": "P1", "property": "point defect", "of": {"defect": "Si on Ga's site"}, "method": {"name": "HSE06 supercell at one k-point, with the atoms held where r²SCAN left them after a search in PBEsol, and corrected for its size", "program": "VASP 6.6.1, with our DFT code for the band gap and the permittivities, and pydefect 0.10.1 for the correction"}, "notes": ["Charges from +1 to −1 were calculated, in a supercell of 48 atoms whose images lie 11.2 Å apart. There, at one mean-value k-point, away from Γ, VASP relaxed eleven defect structures with PBEsol, and then, with r²SCAN, the best at each charge that the defect held. A relaxation stops, often at its first step in the second functional, once it is predicted to gain under 4 meV more in the first or 8 meV in the second, and that gain is counted. One that runs out of steps may have up to 50 meV left. The size correction (after Kumagai and Oba) uses a static permittivity of 7.6 to 9.2 by axis.", "Only the nearest neighbours are listed, so longer bonds may be left out.", "The remaining notes are on the crystal's structure and ground state.", "The gap in r²SCAN is typically 20 to 30% too narrow, by our tests."], "caution": "Some of these results are doubtful; see the notes after them.", "structure": {"cell": {"a": 5.611, "b": 5.718, "c": 5.937, "alpha": 117.49, "beta": 118.06, "gamma": 90.1}, "sites": [["Ga", "1a", 0, 0, 0], ["P", "1a", 0.2567, 0.7616, 0.5057], ["Se", "1a", 0.8854, 0.4092, 0.2509], ["S", "1a", 0.1543, 0.0935, 0.7446], ["S", "1a", 0.3552, 0.8577, 0.2605], ["S", "1a", 0.5937, 0.6569, 0.7444]], "relaxed_in": "r²SCAN", "starting_structure": "a calculated one from the Open Quantum Materials Database"}, "values": {"host_band_gap_eV": 3.14, "stable_charges": [1, 0, -1], "transition_levels": [{"charges": "+1/0", "above_valence_band_eV": 2.37, "below_conduction_band_eV": 0.77}, {"charges": "0/-1", "above_valence_band_eV": 2.71, "below_conduction_band_eV": 0.42}]}, "ground_state": {"method": "r²SCAN", "program": "our DFT code", "energy_above_hull_meV_per_atom": 3, "magnetic_order": "none"}, "notes_on_the_results": {"notes": ["VASP then ran HSE06 on four of the defect's structures and on the perfect cell, with the atoms held. Those are the states that were stable in r²SCAN or might become so, and the hybrid hasn't tested any other charge. The valence-band top is the perfect cell's highest level, moved by r²SCAN's step from its k-point to the true top, and the gap of 3.1 eV is HSE06's by our DFT code.", "As the Fermi level rises through the gap, the defect's charge goes from +1 to 0, then −1. (+1/0) lies 2.37 eV above the valence-band top and 0.77 eV below the conduction-band bottom. (0/−1) lies 2.71 eV above the valence-band top and 0.42 eV below the conduction-band bottom.", "Counting from the valence-band top, the study from r²SCAN's energies, in the same gap, has (+1/0) at 1.99 eV; (0/−1) unsettled at 2.98 eV. That study's energy at a charge of 0 isn't plain r²SCAN's, whose self-interaction tends to spread a carrier. The trapped electron's energy is taken from its orbital, as calculated in the same structure without that carrier. Not all of that study's levels are settled.", "At a charge of +1, it has 3 S at 2.15 Å and 1 Se at 2.29 Å, where Ga had 3 S at 2.31 Å and 1 Se at 2.41 Å. At a charge of 0, with one unpaired electron and 69% of the atoms' spin on one Se and one P, it has 1 Se at 2.18 Å and 3 S at 2.18 Å, where Ga had 3 S at 2.31 Å and 1 Se at 2.41 Å. At a charge of −1, it has 3 S at 2.34 to 2.59 Å and 1 Se at 2.51 Å, where Ga had 3 S at 2.31 Å and 1 Se at 2.41 Å, and lies 0.6 Å off the site.", "With self-interaction taken out, the study in r²SCAN traps an electron 1.14 eV from the conduction-band bottom, at a charge of 0. Methods can differ by half an eV or more on such a carrier, even on one structure.", "In the study in r²SCAN, the last electron at a charge of −1 is bound hardly more deeply, if at all, than one that traps itself in the perfect crystal, which gains 0.23 eV with its self-interaction avoided. So it may belong or pass to the host, and that charge may not be stable. HSE06 often makes so wide a gap too narrow, by a few tenths of an eV or, in the widest, by over 2 eV, so levels may lie further from one edge or both than is given, and one just inside the true gap may be missed."], "on_the_method": {"known_error": "Twenty donors' levels were 0.13 eV from measured ones on average, but the eight deeper than 0.1 eV were 0.3 off and the worst 1.2."}}, "run_times": {"this_property": ["Our DFT code, r²SCAN single point (6 atoms, 4×4×4 k-mesh): 14 s on 4 vCPUs (Intel Xeon).", "Our DFT code, HSE06 single point with band energies (6 atoms, 4×4×4 k-mesh, bands at 2 k-points): 35 s on 16 vCPUs (AMD EPYC).", "Our DFT code, r²SCAN single point with band energies (6 atoms, 5×5×5 k-mesh, bands at 4 k-points): 23 s on 4 vCPUs (Intel Xeon).", "Our DFT code, r²SCAN DFPT Γ-point phonons, permittivity and Born charges with their ground state (6 atoms, 120 k-points, further k-points of its own for the field's response): 30 s on 16 vCPUs (AMD EPYC).", "pydefect, finite-size charge corrections, 19 runs: 2 to 3 s each on 4 vCPUs, summing to 51 s.", "Its runs, timed or not, include those on the perfect crystal, and the semilocal search for the defect's structures."]}}